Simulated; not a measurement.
{"formula": "LaPd2F8", "space_group": "C2/m", "property": "altermagnetism and spin splitting", "method": {"name": "r²SCAN", "program": "dft", "known_error": "Its classing of a given order agreed with a second analysis for all 137 antiferromagnets in our tests, so it is as sure as the calculated order and structure."}, "notes": ["The remaining notes are on the crystal's structure and ground state.", "r²SCAN can choose the wrong magnetic order, or give one to a crystal that really has none."], "caution": "The crystal's structure or ground state is in some doubt; see the notes after the results.", "structure": {"cell": {"a": 7.958, "b": 7.82, "c": 5.714, "beta": 113.01}, "sites": [["La", "2a", 0, 0, 0], ["Pd", "4i", 0.4296, 0, 0.7474], ["F", "4i", 0.1893, 0, 0.7595], ["F", "4i", 0.3319, 0, 0.2836], ["F", "8j", 0.0721, 0.2519, 0.2595]], "relaxed_in": "r²SCAN", "starting_structure": "a calculated one from the Alexandria database"}, "values": {"is_altermagnet": false, "largest_spin_moment_within_a_sphere_μB": 0.36}, "ground_state": {"method": "r²SCAN", "program": "dft", "energy_above_hull_meV_per_atom": 49, "magnetic_order": "antiferromagnetic"}, "notes_on_the_results": {"notes": ["In the calculated order, spins are parallel out to 2.66 Å, and opposed in all of the Pd–Pd pairs at 3.42 Å. The real crystal's pattern can be another.", "It isn't an altermagnet, since a translation takes one spin's atoms to the other's, which makes the two spins' bands the same at every k-point. None of the orders that were searched is one.", "The remaining notes are on the crystal's structure and ground state.", "The crystal's relaxation moved far from the starting structure.", "Without a U, the gap in r²SCAN of a compound with moments on an open d shell can be several times too narrow."]}}